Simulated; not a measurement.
{"formula": "La2IrGa3", "space_group": "Fmmm", "property": "optical response and colour of a metal", "method": {"name": "r²SCAN", "program": "dft", "known_error": "In our tests on 21 metals, its reflectance near 633 nm missed the measured one by 4 percentage points in the median, but by 19 to 28 in copper, TiN and AuAl₂, and in an earlier test by 38 in VN."}, "notes": ["The spectrum is that of independent particles, without local fields or spin–orbit coupling. The free electrons' damping isn't calculated, but taken as 0.1 eV. The transitions between bands are smeared by 0.1 eV, and their lifetimes, which would smooth peaks and dips, are left out.", "A reflectance is a flat surface's at normal incidence, and the colour is that of its mirror reflection in daylight. They and ε are means over polarisations. The film is free-standing and has that mean ε, and the sunlight is AM1.5G. The sphere is far smaller than the wavelength, and a value for a range is a mean over photon energy. The dip is the lowest clear local minimum from 390 to 750 nm, and its place is only rough.", "r²SCAN misplaces the f levels of La, so the transitions from or to them are unreliable.", "The lowest plasmon is taken as the first energy at which ε₁ rises through zero with an ε₂ under 2, or under 5 if that zero is sharp. The strongest peak of energy loss can lie far higher. Over 8 eV ε₁ often grazes zero, so the plasmon can be many eV wide, and another zero could have counted. Its energy hasn't been tested against measurement."], "structure": {"cell": {"a": 8.469, "b": 8.778, "c": 15.019}, "sites": [["La", "8f", 0.25, 0.25, 0.25], ["La", "8g", 0.2298, 0, 0], ["Ir", "8i", 0, 0, 0.1632], ["Ga", "8i", 0, 0, 0.3303], ["Ga", "16m", 0, 0.2471, 0.4153]], "relaxed_in": "r²SCAN", "starting_structure": "a calculated one from the Alexandria database"}, "values": {"unscreened_plasma_energy_of_free_electrons_eV": 2.7, "least_unscreened_plasma_energy_over_polarisations_eV": 2.13, "polarisation_of_plasmon_and_onset": "along b", "lowest_plasmon_eV": 12.95, "interband_onset_eV": null, "reflectance_percent": {"450 nm": 45, "550 nm": 40, "633 nm": 50, "650 nm": 52}, "permittivity_at_633_nm": {"ε1": -2.8, "ε2": 11}, "dip_in_reflectance": {"wavelength_nm": 550, "reflectance_percent": 40}, "interband_ε2": {"0.5 eV": 92, "0.75 eV": 58, "1 eV": 34, "1.25 eV": 27, "1.5 eV": 19, "2 eV": 10, "3 eV": 11, "5 eV": 8.4}, "plasmonic_quality_−ε1/ε2_at_633_nm": 0.26, "colour_CIELAB": {"L*": 71, "a*": 7, "b*": -3, "C*": 7}, "sunlight_absorbed_by_an_opaque_piece_percent": 43, "daylight_through_a_10_nm_film_percent": 39, "width_of_hyperbolic_range_eV": 0.0, "absorption_of_a_small_sphere_in_water_um2_per_um3": {"400 to 700 nm": 20, "700 to 1350 nm": 6.6}, "mean_interband_ε2_from_800_to_2500_nm": 42}, "ground_state": {"method": "r²SCAN", "program": "dft", "energy_above_hull_meV_per_atom": 62, "magnetic_order": "none"}, "notes_on_the_results": {"notes": ["The free electrons' plasma energy is 2.70 eV (2.1 along a, 3.0 along b and 2.9 along c). The plasmon is given for light polarised along b, where the crystal conducts best. That polarisation's ε₁ first rises through zero at 2.09 eV, but with an ε₂ of 9.2 that is too damped to count as a plasmon. The lowest zero that is sharp, or has little loss, is the plasmon at 12.95 eV.", "Up to 8 eV, the mean ε₂ of the transitions between bands has a local peak of 13 at 2.7 eV. For light polarised along b, the ε₂ of the transitions between bands is already over 1 at 0.3 eV, the lowest energy that is looked at, so no onset is given. A clear window, in which it stays under 1 just above the plasmon, is looked for only where the plasmon lies under 5 eV.", "At 633 nm, depending on the polarisation, it reflects 45% along a, 49% along b and 55% along c, a contrast of 10 points.", "Between 0.5 and 5 eV, a small sphere of it in water absorbs with its most prominent peak at 2.06 eV, where its cross-section for each volume is 21 μm² per μm³ and ε is −2.7 + 10i for the polarisation that absorbs most. By 5 eV that cross-section has risen further, to 56. The sphere's plasmon needs ε₁ near −3.5 and a small ε₂.", "From 4.24 eV to 5.81 eV, ε₁ is negative for one polarisation and positive for another, and that is the widest of several such stretches. But to count as hyperbolic it has to be larger in size than ε₂ in both, and no such range is 0.05 eV wide. Within that stretch it comes nearest at 5.32 eV, where ε is 1.9 + 7.5i along a, −1.9 + 7.6i along b and −0.89 + 8.6i along c."]}, "run_times": {"this_property": ["r²SCAN single point with independent-particle optics (12 atoms, 200 k-points, 100-point k-mesh for the optics, 217 bands, k·p interpolation between the k-points): 6.2 min on 4 vCPUs (Intel Xeon)."]}}